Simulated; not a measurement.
{"formula": "LaCuPBr", "space_group": "R-3m", "property": "refractive index and optical absorption", "method": {"name": "r²SCAN+rVV10 by independent particles, moved to HSE06's gap, without excitons, local fields, phonons or spin–orbit coupling", "program": "dft", "known_error": "In our tests on 54 crystals with direct gaps over 1.2 eV, it missed the refractive index measured below the gap by 3% on average, while Abbe numbers were about a quarter too high, and absorption near the edge was often only half the measured."}, "notes": ["Local fields would lower the index and the absorption most for light polarised perpendicular to its layers. In our tests on four layered semiconductors, that index less the one within the layers was 0.2 to 0.6 too high, so a large birefringence may be half the real one, and a small one many times too small or of the wrong sign. r²SCAN+rVV10 misplaces the f levels of La, so the transitions from or to them are unreliable.", "The onsets share the error of HSE06's gap. In our tests on 80 compounds of Cu or Ag, HSE06 missed the measured gap by 0.35 eV on average, and was usually too narrow.", "Coordinates of k are in the reciprocal axes of the conventional cell.", "The remaining notes are on the crystal's structure and ground state.", "r²SCAN+rVV10 puts Cu's and Ag's filled d levels too high, so such a compound's gap is typically 0.6 to 1.1 eV too narrow, and can close."], "structure": {"cell": {"a": 4.107, "c": 39.727}, "sites": [["La", "6c", 0, 0, 0.0784], ["Cu", "6c", 0, 0, 0.3113], ["P", "6c", 0, 0, 0.3708], ["Br", "6c", 0, 0, 0.2057]], "relaxed_in": "r²SCAN+rVV10", "starting_structure": "a calculated one from the Alexandria database"}, "values": {"refractive_index_at_long_wavelengths": 2.96, "electronic_permittivity": 8.76, "refractive_index_at_589_nm": 3.75, "refractive_index_at_589_nm_by_polarisation": {"across c": 3.77, "along c": 3.7}, "birefringence_at_long_wavelengths": 0.064, "birefringence_at_589_nm": 0.07, "abbe_number": null, "onset_of_direct_absorption_at_1_per_μm_eV": 1.79, "onset_above_band_gap_eV": 0.36, "onset_of_direct_absorption_at_10_per_μm_eV": 2.22, "direct_absorption_at_589_nm_per_μm": 6.7, "efficiency_of_an_ideal_solar_cell_0.5_μm_thick_by_direct_absorption_percent": 20.3}, "ground_state": {"method": "r²SCAN+rVV10", "program": "dft", "energy_above_hull_meV_per_atom": 38, "magnetic_order": "none"}, "notes_on_the_results": {"notes": ["Every transition is moved up by 0.53 eV, which makes the least direct gap 1.79 eV, as in HSE06. The band gap in HSE06 is 1.43 eV, and without phonons nothing is absorbed between the two.", "The transition across r²SCAN+rVV10's least direct gap, at the zone-boundary point k = (0.5, 0, 0.5), is weak: its Kane energy 2|p|²/m is 0.20 eV, as a mean over polarisations (0.30 across c and 0.00 along c). The first transition at that point whose mean Kane energy is 1 eV or more lies 0.96 eV higher.", "Some polarisation reaches 1 per μm at 1.79 eV, and at 2.11 eV all of them do, a spread of 0.32 eV. By axis, it is first reached at 1.79 eV across c and 2.11 eV along c.", "Up to 9 eV, the mean ε₂, smoothed by 0.1 eV, has peaks of 11 at 2.8 eV, 6.8 at 5.4 eV and 6.0 at 7.7 eV.", "Light of 589 nm lies above the direct gap, so the index there is the real part of a complex one, which we haven't tested and which can change fast with the wavelength. The mean index doesn't rise from 656 nm to 486, where it is 3.68 and 3.66, so it has no Abbe number.", "Sunlight (AM1.5G) offers 31.5 mA/cm² above the band gap of 1.43 eV, of which a film 500 nm thick on a mirror, with no reflection at its front, absorbs 19.7 by direct transitions. With only the radiative loss of a perfect absorber with that gap, a film's efficiency would be 20.3%. With so indirect a gap a real film also absorbs with a phonon's help, as silicon does, and could be far more efficient."]}, "run_times": {"this_property": ["HSE06 single point with band energies (8 atoms, 100 k-points, bands at 2 k-points): 31 s on 16 vCPUs (Intel Xeon).", "r²SCAN+rVV10 single point with independent-particle optics (8 atoms, 100 k-points, 103 bands, k·p interpolation between the k-points): 43 s on 4 vCPUs (Intel Xeon).", "r²SCAN+rVV10 single point with independent-particle optics (8 atoms, 100 k-points, 1 k-point for the optics, 37 empty bands): 24 s on 4 vCPUs (Intel Xeon).", "Together these used 13 vCPU-minutes."]}}